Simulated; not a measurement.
{"formula": "LaP", "space_group": "Fm-3m", "property": "relaxed structure and ground state", "method": {"name": "optB88-vdW", "program": "VASP 6.6.1", "in_general": "The crystal is relaxed with density functional theory in VASP, a plane-wave PAW code, using optB88-vdW, a nonlocal van der Waals functional, with spin. DFT starts from a learned potential's guess (PET-MAD or PET-OMat) where that lies near the starting structure, and from the starting structure too where the guess goes far. A few collinear magnetic orders are tried wherever a moment survives, and the relaxation keeps the starting symmetry unless such an order lowers it. All this is at 0 K, for perfectly ordered crystals, without zero-point energy, spin–orbit coupling or a Hubbard U. VASP gives the energies, forces and stresses, and our own optimiser moves the atoms and the cell, with the stress corrected for the finite cutoff."}, "values": {"volume_Å3_per_atom": 27.68, "density_g_per_cm3": 5.1, "formation_energy_eV_per_atom": -1.673, "band_gap_eV": 0.0, "magnetic_order": "none"}, "structure": {"cell": {"a": 6.05}, "sites": [["La", "4a", 0, 0, 0], ["P", "4b", 0.5, 0.5, 0.5]], "relaxed_in": "optB88-vdW", "starting_structure": "a measured one from the Crystallography Open Database", "before_relaxation": {"space_group": "Fm-3m", "cell": {"a": 6.025}, "sites": [["La", "4a", 0, 0, 0], ["P", "4b", 0.5, 0.5, 0.5]]}}, "measured": ["Measured at an unlisted temperature: a = 6.025 Å (Meng and Ren, Journal of Solid State Chemistry 95, 346, 1991; COD 1538844). The relaxed volume is 1.2% larger."], "notes_on_the_results": {"notes": ["Relaxed LaP: space group Fm-3m, 2 atoms in the primitive cell, 27.68 Å³ per atom, 5.10 g/cm³", "Neighbours: La has 6 P at 3.02 Å [LaP₆ octahedron]. P has 6 La at 3.02 Å.", "Formation energy: −1.673 eV per atom, from double hcp La (space group P6_3/mmc) and black P (space group Cmce; measured enthalpies usually start from red P or else from white P, which lies higher).", "Magnetism: no moments. No lower state came from starting with parallel spins.", "Band gap (optB88-vdW): none, as the valence and conduction bands overlap, by at least 0.06 eV. The density of states at the Fermi level, averaged over about 0.1 eV, is 0.04 per eV per atom."]}, "run_times": {"this_calculation": ["VASP, optB88-vdW single point, 3 runs (2 atoms, light settings): from 10 s (5×5×5 k-mesh, spin-polarised) to 16 s (9×9×9 k-mesh) on 16 vCPUs (AMD EPYC), summing to 42 s.", "The learned potential PET-OMat, finite-difference Hessian to precondition DFT's relaxation, 2 runs (2 atoms): 5 s each on 4 vCPUs (AMD EPYC).", "VASP, optB88-vdW relaxation, 2 runs (2 atoms, 3 steps): 30 s (1,024 k-points) and 47 s (2,000 k-points) on 16 vCPUs.", "VASP, optB88-vdW single point with band energies (2 atoms, 9×9×9 k-mesh, bands at 311 k-points): 33 s on 16 vCPUs (Intel Xeon).", "Together these used 41 vCPU-minutes."]}}